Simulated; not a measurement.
{"formula": "Ca2TaWO6", "space_group": "R3", "property": "orbital make-up of the electronic states", "method": {"name": "r²SCAN+U (U = 3 eV on W), with Löwdin's projections of the states", "program": "our DFT code", "known_error": "In our tests on eleven compounds of Cr to Ni, VASP's U, which acts on other orbitals than our DFT code's, gave the d states 1 to 9 points more of the valence edge, in one made the lowest empty state another band's, and moved the d states' centre up by up to 0.4 eV and the anion's p down by up to 0.6 in the five where those were compared, while another choice of orbitals often changes a share by 10 to 60% of itself."}, "notes": ["Our DFT code projects the states on free atoms' orbitals, made orthogonal by Löwdin's method, and our own script averages over energy, so counts and shares are approximate.", "A shell's centre is the mean energy of the middle 80% of its filled states, over all its element's atoms, and its marks are the means around their 10% and 90% points. Its count includes its share of the bonds, so a formally empty shell has one too.", "What a shell has below the lowest energy that is counted, as in the 2s bands of N, O and F, is left out, so its count can be short.", "Energies are from the valence-band top, and states are counted down to −12 eV. A shell may have gaps between its marks, so its centre is a mean and needn't be a level. Weight in a distant band can pull a mark far out, and the centre too.", "The U lowers the filled states of the shell that it acts on and raises the empty ones, so these figures depend on its size.", "The shares of the highest filled and the lowest empty state are means over any states that are degenerate with them. Those within 0.3 eV can differ, since a flatter band nearby can outweigh that state.", "The rest of the states lies in shells that aren't named, such as most elements' outer s, or in no orbital, as between the atoms. Most metals' empty p shells aren't projected on, so their neighbours' counts and shares take in part of that weight.", "The empty d shell of Ca is projected on for the shares, and not for the counts.", "The d shell of Ca is wide enough to take in part of the neighbours' states, so its weight in the filled states can be too high.", "These states are calculated without spin–orbit coupling, which would split Ta 5d and W 5d.", "The remaining notes are on the crystal's structure and ground state.", "The gap in r²SCAN+U may be too narrow, but a U on Mo or W can also open a gap in a crystal that is really a metal.", "The magnetic orders were compared without spin–orbit coupling, which is strong on W, and can change which is lowest.", "r²SCAN+U can choose the wrong magnetic order, or give one to a crystal that really has none."], "caution": "The crystal's structure or ground state is in some doubt; see the notes after the results.", "structure": {"cell": {"a": 5.61, "c": 13.734}, "sites": [["Ca", "3a", 0, 0, 0], ["Ca", "3a", 0, 0, 0.4978], ["Ta", "3a", 0, 0, 0.2313], ["W", "3a", 0, 0, 0.7311], ["O", "9b", 0.0062, 0.4143, 0.9744], ["O", "9b", 0.0861, 0.7305, 0.8102]], "relaxed_in": "r²SCAN+U (U = 3 eV on W)", "starting_structure": "a calculated one from the Alexandria database"}, "values": {"filled_shells": {"Ta 5d": {"electrons_per_atom": 2.4, "centre_eV": -5.89, "lower_mark_eV": -7.0, "upper_mark_eV": -3.1}, "W 5d": {"electrons_per_atom": 4.0, "centre_eV": -3.12, "lower_mark_eV": -6.7, "upper_mark_eV": -0.1}, "O 2p": {"electrons_per_atom": 5.1, "centre_eV": -4.53, "lower_mark_eV": -6.7, "upper_mark_eV": -2.9}}, "shares_within_0.3_eV_of_the_valence_band_top_percent": {"W 5d": 60, "O 2p": 34, "Ta 5d": 3, "Ca 3d": 2, "the rest": 2}, "shares_within_0.3_eV_of_the_conduction_band_bottom_percent": {"Ta 5d": 56, "W 5d": 19, "O 2p": 14, "Ca 3d": 7, "the rest": 5}, "shares_of_the_highest_filled_state_percent": {"W 5d": 59, "O 2p": 36, "Ca 3d": 2, "Ta 5d": 1, "the rest": 2}, "shares_of_the_lowest_empty_state_percent": {"Ta 5d": 54, "W 5d": 19, "O 2p": 10, "Ca 3d": 4, "the rest": 13}}, "ground_state": {"method": "r²SCAN+U", "program": "our DFT code", "energy_above_hull_meV_per_atom": 92, "magnetic_order": "antiferromagnetic"}, "notes_on_the_results": {"notes": ["The remaining notes are on the crystal's structure and ground state.", "Another structure of this formula, one from the Materials Project in space group P2_1/c, lies 26 meV per atom below the crystal.", "The lowest calculated mixture of competing phases rests on the fitted energy of W, with which that metal's compounds are usually off by 0.1 eV for each of its atoms, and seldom by over 0.3. Alloys and other metal-rich compounds of W are left out in r²SCAN+U, and one of them might lower the mixture."]}, "run_times": {"this_property": ["Our DFT code, r²SCAN+U single point with density of states, 2 runs (20 atoms, 6×6×6 k-mesh, 12×12×12 k-mesh for the density of states, spin-polarised): 2.5 to 2.8 min each on 16 vCPUs (AMD EPYC).", "Of these, the runs added for the analysis of the shells (methods run: r²SCAN+U) used 45 vCPU-minutes.", "Of these, the runs added for the analysis of the band edges (methods run: r²SCAN+U) used 40 vCPU-minutes.", "A calculation may also rest on runs that weren't added for it."]}}